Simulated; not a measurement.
{"formula": "C12H18N2O4", "space_group": "P-1", "property": "relaxed structure and formation energy", "method": {"name": "r²SCAN+rVV10", "program": "dft", "known_error": "On molecular and organic crystals with hydrogen in our tests, none with a Hubbard U, it put 14 formation energies 0.1 eV per atom below their measured enthalpies, and made volumes 5% too small, on average. Its competing phases and elements may have used any of our builds. Put on one zero, their energies agreed within 0.13 meV per atom in nine of ten, but about one magnetic run in fifty ended in another state."}, "notes": ["The hull is built from a list of measured and predicted phases of these elements, in the same method. Most of those were relaxed by a learned potential and then loosely by DFT, which in a few left the potential's cell as it was.", "The formation energy leaves out zero-point energy, which matters with so much hydrogen, and in our tests those of compounds rich in N–H bonds lay 0.06 to 0.19 eV per atom below their measured enthalpies.", "The cohesive energy is relative to free atoms, and not to free molecules.", "An organic compound can lie far above the hull and still keep, since its bonds change only over high barriers.", "The groups are judged by their atoms' distances, and leave out bonds to metals.", "A label such as C1 counts that element's sites, in the structure's order.", "The formation energy is relative to graphite, H₂ molecules, O₂ molecules and N₂ molecules.", "In a crystal of molecules, the gap in r²SCAN+rVV10 was typically 35 to 45% narrower than by G₀W₀ in our tests."], "structure": {"cell": {"a": 8.239, "b": 8.624, "c": 9.117, "alpha": 84.65, "beta": 67.22, "gamma": 79.72}, "sites": [["C", "2i", 0.0348, 0.1844, 0.3157], ["C", "2i", 0.1135, 0.266, 0.6473], ["C", "2i", 0.1469, 0.7577, 0.573], ["C", "2i", 0.1632, 0.2763, 0.261], ["C", "2i", 0.1728, 0.115, 0.8647], ["C", "2i", 0.1791, 0.3972, 0.8397], ["C", "2i", 0.3144, 0.2366, 0.5449], ["C", "2i", 0.3406, 0.2231, 0.1513], ["C", "2i", 0.3415, 0.7416, 0.9995], ["C", "2i", 0.3738, 0.0892, 0.7626], ["C", "2i", 0.3786, 0.3678, 0.7329], ["C", "2i", 0.4701, 0.3131, 0.1063], ["H", "2i", 0.0452, 0.1724, 0.6381], ["H", "2i", 0.0486, 0.3785, 0.6169], ["H", "2i", 0.0645, 0.0634, 0.2777], ["H", "2i", 0.1056, 0.0248, 0.8466], ["H", "2i", 0.1332, 0.3965, 0.3024], ["H", "2i", 0.1121, 0.5086, 0.8095], ["H", "2i", 0.0517, 0.7061, 0.1058], ["H", "2i", 0.1464, 0.1181, 0.991], ["H", "2i", 0.1579, 0.3957, 0.9651], ["H", "2i", 0.3481, 0.1284, 0.4795], ["H", "2i", 0.3524, 0.3347, 0.4608], ["H", "2i", 0.3844, 0.8194, 0.4594], ["H", "2i", 0.3691, 0.1044, 0.107], ["H", "2i", 0.4108, 0.9801, 0.6981], ["H", "2i", 0.4143, 0.4641, 0.646], ["H", "2i", 0.453, 0.0837, 0.8354], ["H", "2i", 0.4412, 0.4307, 0.1525], ["H", "2i", 0.4611, 0.3547, 0.8035], ["O", "2i", 0.1946, 0.6245, 0.5194], ["O", "2i", 0.2317, 0.6545, -0.0026], ["O", "2i", 0.2535, 0.8651, 0.538], ["O", "2i", 0.3016, 0.8625, 0.079], ["N", "2i", 0.0922, 0.2692, 0.8164], ["N", "2i", 0.4195, 0.221, 0.6461]], "relaxed_in": "r²SCAN+rVV10", "before_relaxation": {"source": "a measured one from the Crystallography Open Database", "space_group": "P-1", "cell": {"a": 8.155, "b": 8.932, "c": 9.403, "alpha": 86.26, "beta": 67.38, "gamma": 80.72}, "sites": [["C", "2i", 0.0308, 0.1832, 0.3167], ["C", "2i", 0.1101, 0.2712, 0.6505], ["C", "2i", 0.1554, 0.7609, 0.5745], ["C", "2i", 0.1579, 0.2719, 0.2614], ["C", "2i", 0.1653, 0.1278, 0.8585], ["C", "2i", 0.1836, 0.3959, 0.8348], ["C", "2i", 0.3102, 0.2359, 0.5491], ["C", "2i", 0.3392, 0.2203, 0.1559], ["C", "2i", 0.3442, 0.7457, 0.9972], ["C", "2i", 0.3667, 0.0959, 0.7595], ["C", "2i", 0.3833, 0.364, 0.7306], ["C", "2i", 0.4673, 0.308, 0.1083], ["H", "2i", 0.0455, 0.1919, 0.6366], ["H", "2i", 0.0583, 0.37, 0.6199], ["H", "2i", 0.0598, 0.08, 0.2857], ["H", "2i", 0.1041, 0.0467, 0.8432], ["H", "2i", 0.1279, 0.375, 0.2929], ["H", "2i", 0.1302, 0.4963, 0.8087], ["H", "2i", 0.134, 0.6815, 0.0745], ["H", "2i", 0.1471, 0.129, 0.9688], ["H", "2i", 0.1706, 0.3982, 0.9438], ["H", "2i", 0.3332, 0.1406, 0.4919], ["H", "2i", 0.3454, 0.3187, 0.4733], ["H", "2i", 0.3611, 0.8282, 0.4724], ["H", "2i", 0.3679, 0.1191, 0.119], ["H", "2i", 0.3943, 0.9984, 0.7047], ["H", "2i", 0.4159, 0.4484, 0.6563], ["H", "2i", 0.4366, 0.0877, 0.8263], ["H", "2i", 0.4375, 0.41, 0.1432], ["H", "2i", 0.4575, 0.3558, 0.7936], ["O", "2i", 0.2012, 0.6293, 0.531], ["O", "2i", 0.2383, 0.6469, 0.0146], ["O", "2i", 0.2583, 0.8651, 0.5332], ["O", "2i", 0.2991, 0.8697, 0.0585], ["N", "2i", 0.0879, 0.2764, 0.814], ["N", "2i", 0.4184, 0.2201, 0.6462]]}}, "values": {"formation_energy_eV_per_atom": -0.294, "energy_above_hull_meV_per_atom": 182, "cohesive_energy_eV_per_atom": 4.62, "band_gap_eV": 2.7, "gap_is_direct": false, "least_direct_gap_eV": 2.75, "density_g_per_cm3": 1.44, "volume_Å3_per_atom": 8.16, "magnetic_order": "none", "covalent_groups_of_non_metals_per_formula_unit": {"C6H5O4": 1, "C6H13N2": 1}, "dimensions_of_bonding": 0, "is_polar": false, "nearest_neighbours_Å": {"H–O": 1.07, "C–H": 1.09, "H–N": 1.11, "C–O": 1.23, "C–N": 1.47}, "neighbours": {"C1, C4, C8 and C12": "1 H at 1.09 Å and 2 C at 1.34 to 1.49 Å (C–C–C 122 to 124°)", "C2, C5, C6, C7, C10 and C11": "2 H at 1.09 Å (109° apart), 1 N at 1.47 to 1.49 Å and 1 C at 1.54 Å (N–C–C 108 to 110°)", "C3 and C9": "2 O at 1.23 to 1.32 Å (124 to 126° apart) and 1 C at 1.47 to 1.49 Å", "H1, H2, H3, H4, H5, H6, H8, H9, H10, H11, H13, H14, H15, H16, H17 and H18": "1 C at 1.09 Å", "H7": "1 N at 1.11 Å, facing 1 O at 1.44 Å (N–H···O 172°)", "H12": "1 O at 1.07 Å, facing 1 N at 1.52 Å (O–H···N 170°)", "O1, O2 and O4": "1 C at 1.23 to 1.28 Å", "O3": "1 H at 1.07 Å and 1 C at 1.32 Å", "N1": "1 H at 1.11 Å and 3 C (1 at 1.48 and 2 at 1.49 Å)", "N2": "3 C (2 at 1.47 and 1 at 1.48 Å)"}, "lowest_mixture_of_other_formulas": [{"formula": "NH3·H2O", "space_group": "Pbca", "share_of_atoms": 0.389, "formation_energy_eV_per_atom": -0.675}, {"formula": "C", "share_of_atoms": 0.306}, {"formula": "H2O", "space_group": "R-3", "share_of_atoms": 0.167, "formation_energy_eV_per_atom": -1.067, "structure_is_from": "the Materials Project"}, {"formula": "CH4", "space_group": "I-43m", "share_of_atoms": 0.139, "formation_energy_eV_per_atom": -0.258, "structure_is_from": "the Materials Project"}], "energy_above_that_mixture_meV_per_atom": 182}, "measured": ["The calculation began from the structure of COD 2236016 (Moon and Park, Acta Crystallographica E, 2012, doi:10.1107/S160053681202942X)."], "notes_on_the_results": {"notes": ["DFT reaches this structure both by itself and after a learned potential has taken the relaxation's first steps. No distortion of lower symmetry was looked for, except any that an order of spins or orbitals brings, so the crystal may be unstable against one.", "Its volume ends 6% smaller than in the measured structure from which it began. The calculation leaves out thermal and zero-point expansion.", "The strongest bonds, judged by their lengths, form separate C₆H₁₃N₂ and C₆H₅O₄ groups, and the shortest contact between those is H–O at 1.44 Å. Between atoms other than H it is O–N at 2.55 Å.", "Another structure of this formula, a measured one (COD 2210806) in space group C2/c, made of separate C₆H₉O₂N molecules, lies 21 meV per atom below the crystal. That structure has a formation energy of −0.316 eV per atom and 8.7 Å³ per atom, and is listed with 72 atoms in its primitive cell. On its own mesh of k-points, that structure's gap is 3.1 eV in r²SCAN+rVV10.", "No moments survive from a start with parallel spins.", "The band gap is indirect, from the zone-boundary point k = (0.5, 0.5, 0) to Γ. The least direct gap lies at Γ. Here k is in the reciprocal axes of the conventional cell."]}, "run_times": {"relaxation_and_ground_state": ["The learned potential PET-MAD, first guess at the structure, which DFT may not use (72 atoms): 53 s on 4 vCPUs (AMD EPYC).", "r²SCAN+rVV10 single point, 2 runs (72 atoms, 18 k-points, spin-polarised): 23 to 24 s each on 16 vCPUs (Intel Xeon).", "r²SCAN+rVV10 relaxation, 4 runs (72 atoms): from 17 s (3×3×3 k-mesh, 2 steps) to 36 s (80 k-points, 2 steps) on 16 vCPUs, summing to 1.8 min.", "r²SCAN+rVV10 single point with band energies, 2 runs (72 atoms, 3×3×3 k-mesh): 21 s (bands at 52 k-points) and 84 s (bands at 96 k-points) on 16 vCPUs (Intel Xeon).", "Together these used 73 vCPU-minutes."]}}